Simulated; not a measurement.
{"series": "Ge in place of Sb at the dislocations of GaSb", "what_changes": "the dislocation", "about": "These values are gathered from the members' own records, and the series may have further members that aren't given here. A pair of members is compared in the methods that have both. The methods disagree on it if two put it in opposite orders, each by more than any stated margin, and it's otherwise too close to tell if one is within that margin. Signs are counted likewise. A percentage is null where the mean size is within the margin. Agreement between methods doesn't show that they're right.", "quantities": [{"quantity": "the binding energy at the best place found, with the Fermi level at mid-gap unless a note says otherwise, in eV (positive for attraction)", "methods_and_checks": ["Plane-wave PAW DFT, on periodic arrays of dislocations 1 to 4 nm apart. r²SCAN relaxed the structures, and the other methods are single points. This kind of calculation missed its small check against measurements. In Si, r²SCAN binds neutral O 44% and neutral B 90% more strongly than measured, and neutral Au 53% more weakly, though measurements average over sites. A weaker check of sites, mostly against images of nitride alloys, passed with 9 of 10: in eight cases in GaN, AlN and diamond (four from one experiment) r²SCAN puts the solute on the observed side of the core, as its size alone would, and in GaN it picks the dislocation that gathers more Al, but not the one that gathers more Mg. Binding energies in other hosts, and the charge levels, are unchecked."], "members": [{"member": "90° Shockley partial (Ga core; double period)", "note": "Its charge is −1 at the core and −1 in the perfect crystal. Its record lists doubts."}, {"member": "90° Shockley partial (Sb core; double period)", "note": "Its charge is −1 at the core and −1 in the perfect crystal. In r²SCAN the clean cell would itself take up charge at that Fermi level, so the neutral line isn't the true reference there. Its record lists other doubts."}, {"member": "30° Shockley partial (Ga core)", "note": "Its charge is −1 at the core and −1 in the perfect crystal. Its record lists doubts.", "r²SCAN": -0.04, "HSE06": -0.05, "dielectric-dependent r²SCAN hybrid": -0.04}, {"member": "30° Shockley partial (Sb core)", "note": "Its charge is −1 at the core and −1 in the perfect crystal. Its record lists doubts.", "r²SCAN": 0.25, "HSE06": 0.29, "dielectric-dependent r²SCAN hybrid": 0.27}]}]}